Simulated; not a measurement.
{"formula": "C10H5ClO3", "space_group": "P-1", "property": "band gap under pressure", "method": {"name": "r²SCAN+rVV10, from cells of slightly less and more volume with the shape and atoms relaxed, at 0 K", "program": "dft", "known_error": "In our tests of r²SCAN on nine mostly stiff crystals without moments, the gap's dE/d ln V was on average 1.0 eV from the measured one and its dE/dP 7 meV per GPa, though a soft crystal's error per GPa can be many times that."}, "notes": ["Its molecules, chains or layers are only weakly bound to one another, so the modulus, and any slope per GPa, is rough.", "The remaining notes are on the crystal's structure and ground state.", "In a crystal of molecules, the gap in r²SCAN+rVV10 was typically 35 to 45% narrower than by G₀W₀ in our tests."], "values": {"gap_slope_with_pressure_meV_per_GPa": -114, "gap_slope_with_log_volume_eV": 1.59, "least_direct_gap_slope_with_log_volume_eV": 1.29, "hydrostatic_bulk_modulus_GPa": 14.0}, "structure": {"cell": {"a": 6.527, "b": 6.77, "c": 10.173, "alpha": 71.17, "beta": 85.38, "gamma": 69.55}, "sites": [["C", "2i", 0.0257, 0.1973, 0.3497], ["C", "2i", 0.0502, 0.2933, 0.6952], ["C", "2i", 0.0713, 0.2623, 0.8437], ["C", "2i", 0.0731, 0.7433, 0.9255], ["C", "2i", 0.1186, 0.7199, 0.07], ["C", "2i", 0.1411, 0.2046, 0.1203], ["C", "2i", 0.1928, 0.171, 0.2574], ["C", "2i", 0.1902, 0.7466, 0.6953], ["C", "2i", 0.2406, 0.7187, 0.8309], ["C", "2i", 0.2713, 0.2202, 0.8987], ["H", "2i", 0.0634, 0.1795, 0.4556], ["H", "2i", 0.1194, 0.6541, 0.3448], ["H", "2i", 0.3608, 0.1271, 0.2908], ["H", "2i", 0.4165, 0.2115, 0.8382], ["H", "2i", 0.4071, 0.6739, 0.8672], ["O", "2i", 0.2054, 0.2637, 0.6198], ["O", "2i", 0.3019, 0.6908, 0.1123], ["O", "2i", 0.3112, 0.1876, 0.0312], ["Cl", "2i", 0.3963, 0.7113, 0.5783]], "relaxed_in": "r²SCAN+rVV10", "starting_structure": "a measured one from the Crystallography Open Database"}, "ground_state": {"method": "r²SCAN+rVV10", "program": "dft", "energy_above_hull_meV_per_atom": 308, "band_gap_eV": 2.76, "magnetic_order": "none"}, "notes_on_the_results": {"notes": ["With 2% less and more volume (steps of 0.02 in ln V), and the shape and atoms relaxed, the pressure changes by +0.31 and −0.25 GPa, which is a bulk modulus of 14.0 GPa. Each 1% of volume changes a by 0.23%, b by 0.49% and c by 0.25%, and the angles too.", "The r²SCAN+rVV10 gap changes by −32 meV when squeezed and by +31 meV when stretched, so dE/d ln V is 1.59 eV and dE/dP is −113.8 meV per GPa.", "The least direct gap changes by −27 meV when squeezed and by +25 meV when stretched, so its dE/d ln V is 1.29 eV and its dE/dP is −92.4 meV per GPa."]}, "run_times": {"this_property": ["r²SCAN+rVV10 relaxation in a fixed cell, 9 runs (38 atoms, 120 k-points): from 29 s (4 steps) to 2.3 min (11 steps) on 16 vCPUs, summing to 13 min.", "r²SCAN+rVV10 single point with band energies, 3 runs (38 atoms, 24 k-points, bands at 80 k-points): 11 to 22 s each on 16 vCPUs, summing to 48 s.", "Together these used 3.8 vCPU-hours."]}}